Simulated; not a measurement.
{"formula": "Mn3Ge", "space_group": "Pm-3m", "property": "dilute substitutional solute", "of": {"solute": "Pt"}, "method": {"name": "r²SCAN supercell, relaxed in a fixed cell and corrected for its strain", "program": "dft", "known_error": "In pure non-magnetic metals, plain r²SCAN missed 22 measured heats of solution by 0.13 eV on average and up to 0.5, 32 changes of volume by 0.6 Å³ and up to 3.8, with transition metals' the worst, and 18 bindings with a vacancy by 0.07 eV and up to 0.2, and all three heats at saturation were 0.3 to 0.7 eV too high; no compound was checked; no magnet was checked in this functional."}, "notes": ["One atom of Pt took the place of one of Ge or Mn in an antiferromagnetic supercell of 64 atoms that repeats every 10.7 Å, and the atoms were relaxed in the fixed cell. Each of three unlike sites was calculated.", "The remaining notes are on the crystal's structure and ground state.", "A real form can lie above another if it is made at high pressure or temperature. DFT can also misrank two forms, as r²SCAN puts rutile above anatase, and hcp Co above bcc.", "A non-collinear magnetic order, of which none was calculated, may be lower.", "r²SCAN can give a metal moments that are too large, or that the real one lacks, and can choose the wrong order.", "r²SCAN's large moments on Mn made several metals' volumes over 5% too large in our tests."], "caution": "The crystal's structure or ground state is in some doubt; see the notes after the results.", "values": {"replaces": "Ge", "heat_of_solution_from_its_element_eV": -1.19, "chemical_potential_of_the_replaced_atom_for_that_heat_from_its_element_eV": -0.48, "heat_of_solution_at_saturation_eV": 0.59, "change_of_volume_Å3_per_solute_atom": 9.5, "solute_moment_μB": 0.2}, "structure": {"cell": {"a": 3.809}, "sites": [["Mn", "3c", 0, 0.5, 0.5], ["Ge", "1a", 0, 0, 0]], "relaxed_in": "r²SCAN", "starting_structure": "a calculated one from the Materials Project"}, "ground_state": {"method": "r²SCAN", "program": "dft", "energy_above_hull_meV_per_atom": 21, "magnetic_order": "antiferromagnetic"}, "notes_on_the_results": {"notes": ["Its heat of solution on Ge is −1.19 eV, counted from fcc Pt (space group Fm-3m), so dissolving it gives off heat. By these energies the host lies above a mixture of other phases, and so can't grow in equilibrium. The conditions that those would set stand in for its growth, with a chemical potential, counted from the element at 0 K, of −0.48 eV for Ge. The heat would be −0.95 eV on Mn and −0.84 eV on Mn. At saturation the heat on Ge is 0.59 eV, with chemical potentials, counted from the elements at 0 K, of −1.78 eV for Pt and −0.48 eV for Ge, in equilibrium with solid Mn₄Ge from our own calculations, solid Mn₅Ge₂ from the Materials Project and solid Mn₃Pt (structure by analogy). That heat depends on how stable solid Mn₄Ge and solid Mn₃Pt really are, for which only a predicted structure was used. The higher the heat at saturation, the less dissolves. The host lies 21 meV per atom above its competing phases of other formulas, and is taken as level with them for the chemical potentials, which is a convention: setting them by the host and some of those phases could move a heat by many times that much.", "With the Pt on Ge, relaxing moves the nearest atoms: 12 Mn by 0.02 Å outwards on average. The Pt ends 0.08 Å off the site, and as nearest neighbours has 12 Mn at 2.69 to 2.73 Å. By the cell's stress and the host's bulk modulus, each atom of Pt would swell the crystal by 9.5 Å³, or 69% of a mean atom's volume. For the fixed cell's strain, 0.02 eV has been taken off its energy there. For a large misfit, larger cells changed the heats by up to 0.2 eV in our three tests, and may change them by more. The Pt has a moment of 0.19 μB. A real solute's may fluctuate or be screened, which this calculation can't show, and its size and heat depend on it. The cell has a net moment of 1.97 μB, along the solute's.", "On Mn the Pt would change the volume by +9.2 Å³, has next to no moment, and has 8 Mn at 2.69 to 2.74 Å and 4 Ge at 2.74 Å. On Mn it would change the volume by +6.3 Å³, has next to no moment, and has 4 Ge at 2.66 to 2.78 Å and 8 Mn at 2.68 to 2.73 Å.", "No site between the atoms was calculated. Each cell was relaxed again after the Pt had been pushed 0.3 Å off its place, so that no symmetry could hold it. That gained no more than 0.02 eV. A lower form may still have been missed. Zero-point motion and the entropy of vibrations are left out.", "The remaining notes are on the crystal's structure and ground state.", "Another structure of this formula, one from our own calculations in space group I4/mmm, lies 15 meV per atom below the crystal.", "In its magnetic order, a distortion strains the crystal by up to 1.4% and shifts atoms by up to 0.07 Å, which is averaged out in the structure that is given."]}, "run_times": {"this_property": ["Choice of a supercell: 3 s on 16 vCPUs (AMD EPYC).", "r²SCAN single point, 12 runs (spin-polarised): from 14 s (8 atoms, 1,536 k-points) to 6.5 min (64 atoms, 192 k-points) on 16 vCPUs (AMD EPYC), summing to 22 min.", "r²SCAN relaxation in a fixed cell, 9 runs (64 atoms, 16 k-points, spin-polarised): from 86 s (5 steps) to 4.9 min (8 steps) on 16 vCPUs (AMD EPYC), summing to 24 min.", "Together these used 12 vCPU-hours.", "Its runs, timed or not, include those on the perfect crystal, but not any shared ones behind its elements' energies and its competing phases."]}}